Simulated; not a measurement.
{"formula": "C6H2NF5", "space_group": "Cc", "property": "spin–orbit splittings at the band edges", "method": {"name": "r²SCAN with spin–orbit coupling", "program": "dft", "known_error": "In our tests on 11 semiconductors with no atom heavier than tellurium, r²SCAN's split-off energies were typically 5% under the measured ones (in Carrier and Wei, arXiv:cond-mat/0403409), while its gaps are usually too narrow, and its spin splittings have had only one test against measurement (Sakano et al., arXiv:1205.3005)."}, "notes": ["The bands, and so the gap, were made self-consistent with spin–orbit coupling, with no atom moved.", "Coordinates of k are in the reciprocal axes of the conventional cell.", "The remaining notes are on the crystal's structure and ground state.", "In a crystal of molecules, the gap in r²SCAN+rVV10 was typically 35 to 45% narrower than by G₀W₀ in our tests."], "structure": {"cell": {"a": 7.569, "b": 13.123, "c": 6.172, "beta": 111.25}, "sites": [["C", "4a", 0, 0.0904, 0], ["C", "4a", 0.0629, 0.3024, 0.0029], ["C", "4a", 0.1646, 0.1284, 0.9811], ["C", "4a", 0.1956, 0.2323, 0.9852], ["C", "4a", 0.3673, 0.3419, 0.5228], ["C", "4a", 0.3988, 0.2381, 0.522], ["H", "4a", 0.1888, 0.4298, 0.9404], ["H", "4a", 0.4829, 0.0497, 0.4812], ["N", "4a", 0.0976, 0.4054, 0.0146], ["F", "4a", 0.2078, 0.3765, 0.5425], ["F", "4a", 0.2663, 0.1735, 0.5372], ["F", "4a", 0.294, 0.0639, 0.9588], ["F", "4a", 0.3583, 0.2674, 0.9739], ["F", "4a", 0.4699, 0.4896, 0.994]], "relaxed_in": "r²SCAN+rVV10", "starting_structure": "a measured one from the Crystallography Open Database"}, "values": {"r²SCAN_gap_without_the_coupling_eV": 2.92, "r²SCAN_gap_with_the_coupling_eV": 2.92, "valence_top_at": "near k = (0.33, 0, −0.33)", "conduction_bottom_at": "Γ", "valence_spin_splitting_meV": 0, "conduction_spin_splitting_meV": 0, "conduction_spin_splitting_coefficient_α_eV_Å": "under 0.05"}, "ground_state": {"method": "r²SCAN+rVV10", "program": "dft", "energy_above_hull_meV_per_atom": 315, "magnetic_order": "none"}, "notes_on_the_results": {"notes": ["Without the coupling, neither edge is a threefold level that lies clear of the other bands, so no split-off energy is given.", "Spins at the valence edge: the band's two branches lie within 1 meV of each other. The edge is a valley away from the k-points at which time reversal makes them meet, so it has no linear coefficient.", "Spins at the conduction edge: the band's two branches lie within 1 meV of each other. Near Γ they have no splitting that is linear in k, or one with a coefficient under 0.05 eV Å.", "The remaining notes are on the crystal's structure and ground state.", "Its volume ends 5% smaller than in the measured structure from which it began. The calculation leaves out thermal and zero-point expansion."]}, "run_times": {"this_property": ["r²SCAN single point (28 atoms, 36 k-points): 15 s on 4 vCPUs (AMD EPYC).", "r²SCAN single point (28 atoms, 150 k-points): 17 s on 16 vCPUs (AMD EPYC).", "r²SCAN single point with band energies, 2 runs (28 atoms, 36 k-points): 10 s (bands at 15 k-points) and 11 s (bands at 65 k-points) on 16 vCPUs (AMD EPYC).", "r²SCAN+SOC single point with band energies (28 atoms, 36 k-points, with a search for the band edges over many further k-points): 49 s on 16 vCPUs (AMD EPYC).", "Together these used 24 vCPU-minutes."]}}